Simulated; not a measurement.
{"formula": "SnSe", "space_group": "Pnma", "property": "self-trapping of a carrier as a small polaron", "of": {"carrier": "electron"}, "method": {"name": "r²SCAN+rVV10 supercell at one k-point, searched from several distortions in PBEsol, with the carrier's self-interaction avoided by taking its energy from an orbital of the distorted, neutral cell and its forces from a run with a twentieth of it", "program": "VASP 6.6.1, with our DFT code for the permittivities", "known_error": "In 34 cases in oxides and halides, of which only three were free holes, it agreed with measurement on whether a carrier traps itself."}, "notes": ["A starting distortion around a single atom was calculated for Sn, and for no other element.", "The values leave out spin–orbit coupling."], "caution": "The crystal's structure or ground state is in some doubt; see the notes after the results.", "structure": {"cell": {"a": 11.528, "b": 4.121, "c": 4.577}, "sites": [["Sn", "4c", 0.1179, 0.25, 0.1162], ["Se", "4c", 0.3536, 0.25, 0.0145]], "relaxed_in": "r²SCAN+rVV10", "starting_structure": "a calculated one from the Open Quantum Materials Database"}, "values": {"trapping_energy_eV": 0.0}, "ground_state": {"method": "r²SCAN+rVV10", "program": "our DFT code", "energy_above_hull_meV_per_atom": 0, "magnetic_order": "none"}, "notes_on_the_results": {"notes": ["The supercell has 48 atoms, and its images lie 10.0 Å apart. In that cell, at one mean-value k-point, away from Γ, VASP relaxed three starting distortions with PBEsol, in which none bound the electron, and then the likeliest of them with r²SCAN+rVV10. In r²SCAN+rVV10, at that k-point, the undistorted cell's lowest empty orbital is 66% on Sn and 34% on Se, counting only what lies within spheres about the atoms, which would miss much of it if it is s-like.", "No self-trapped electron was found. From the likeliest starting structure it spread too far to count as localised in both functionals, even when the forces that it exerts on the atoms were artificially increased. So the trapping energy is given as 0. A large polaron, wider than the cell, isn't ruled out.", "The remaining notes are on the crystal's structure and ground state.", "The crystal's relaxation began in space group Pmc2_1 with 8 atoms in the primitive cell, and ended within 0.03 Å of the higher symmetry of space group Pnma.", "At its size, the gap in r²SCAN+rVV10 is typically 20 to 40% too narrow, by our tests, and can be under half the real one."]}, "run_times": {"this_property": ["Our DFT code, r²SCAN single point, 2 runs (8 atoms): 8 s (48 k-points) and 13 s (192 k-points) on 4 vCPUs (AMD EPYC).", "Our DFT code, r²SCAN single point with band energies, 3 runs (8 atoms, 48 k-points): from 11 s (bands at 27 k-points) to 17 s (bands at 50 k-points) on 4 vCPUs (AMD EPYC), summing to 45 s.", "Our DFT code, r²SCAN DFPT Γ-point phonons, permittivity and Born charges with their ground state (8 atoms, 100 k-points, 440-point k-mesh for the density and further k-points of its own for the field's response): 2.2 min on 16 vCPUs (AMD EPYC)."]}}